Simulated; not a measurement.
{"formula": "Ba4AgCuO6", "space_group": "Cmcm", "property": "dielectric response", "method": {"name": "r²SCAN perturbation theory, at 0 K", "program": "dft", "known_error": "In our tests against measurements, in r²SCAN, electronic permittivities over 5, in transition metals' compounds, were typically 16% too high (12 crystals), and static ones under 20 in those compounds were 13% off (10, mostly measured at room temperature)."}, "notes": ["In our tests on crystals that have gaps under 1.5 eV and no Pb or Bi, the electronic permittivity was up to 40% off.", "Our six compounds of Cu had electronic permittivities 15 to 38% too high.", "The indices and the reflectance, at normal incidence, hold well below the gap and above the vibrations, and the polarisability is by Clausius and Mossotti's relation. A single permittivity is a mean over directions, and the single index and the reflectance follow from the mean electronic permittivity. The principal indices are listed lowest first, and the birefringence is their spread.", "Tensors have x along a and y in the plane of a and b, and a Born tensor is that of the atom at its site's listed position, with a row for each direction of the field. An element's sites are numbered in the structure's order.", "The listed frequencies are harmonic, at Γ and transverse, with each degenerate set given once. Stability away from Γ wasn't calculated.", "The remaining notes are on the crystal's structure and ground state.", "The gap in r²SCAN is typically 20 to 30% too narrow, by our tests."], "caution": "Some of these results are doubtful; see the notes after them.", "values": {"static_permittivity": 15.8, "electronic_permittivity": 5.39, "ionic_permittivity": 10.4, "refractive_index": 2.32, "principal_refractive_indices": [2.296, 2.313, 2.355], "birefringence": 0.059, "reflectance_below_the_gap": 0.158, "electronic_polarisability_Å3_per_formula_unit": 30.1, "static_permittivity_tensor": [[12.9, 0, 0], [0, 16.8, 0], [0, 0, 17.8]], "electronic_permittivity_tensor": [[5.35, 0, 0], [0, 5.55, 0], [0, 0, 5.27]], "born_charges_e": [{"site": "Ag", "mean": 0.53, "tensor": [[1.44, 0, 0], [0, 0.01, 0], [0, 0, 0.13]]}, {"site": "Ba1", "mean": 2.8, "tensor": [[2.88, 0, 0], [0, 2.87, 0.97], [0, -0.1, 2.65]]}, {"site": "Ba2", "mean": 2.75, "tensor": [[2.83, 0.15, 0], [-0.01, 2.66, 0], [0, 0, 2.75]]}, {"site": "Cu", "mean": 1.31, "tensor": [[1.76, 0, 0], [0, 1.23, -0.68], [0, -0.95, 0.94]]}, {"site": "O1", "mean": -2.06, "tensor": [[-2.86, 0, 0], [0, -1.64, -0.51], [0, -0.23, -1.68]]}, {"site": "O2", "mean": -1.98, "tensor": [[-1.46, 0, 0], [0, -2.33, 0.24], [0, -0.46, -2.17]]}, {"site": "O3", "mean": -2.42, "tensor": [[-2.99, -0.11, 0], [0.27, -2.17, 0], [0, 0, -2.09]]}], "infrared_active_frequencies_cm-1": [60, 82, 93, 98, 99, 109, 113, 123, 131, 140, 150, 152, 161, 167, 187, 207, 210, 215, 243, 245, 321, 347, 362, 375, 413, 453, 469, 481, 577, 598], "permittivity_that_each_adds": [0.0, 0.0, 0.03, 0.05, 0.77, 0.0, 0.96, 1.47, 0.02, 1.0, 0.34, 0.96, 0.4, 1.35, 0.01, 0.52, 0.03, 0.65, 0.22, 0.17, 0.24, 0.33, 0.02, 0.01, 0.09, 0.0, 0.54, 0.13, 0.08, 0.05], "other_optical_frequencies_cm-1": [61, 63, 65, 80, 83, 90, 93, 93, 94, 111, 114, 117, 122, 126, 137, 143, 150, 154, 168, 185, 200, 214, 221, 221, 223, 232, 235, 282, 322, 387, 405, 407, 427, 441, 461, 473, 479, 530, 532], "highest_polar_longitudinal_frequency_cm-1": 610}, "structure": {"cell": {"a": 13.126, "b": 5.708, "c": 11.317}, "sites": [["Ag", "4c", 0, 0.4267, 0.25], ["Ba", "8e", 0.3529, 0, 0], ["Ba", "8g", 0.1434, 0.9415, 0.25], ["Cu", "4a", 0, 0, 0], ["O", "8e", 0.1445, 0, 0], ["O", "8f", 0, 0.2509, 0.6015], ["O", "8g", 0.1599, 0.4194, 0.25]], "relaxed_in": "r²SCAN", "starting_structure": "a guess, made by putting other elements into another crystal's structure, and relaxing or resizing it with learned potentials"}, "ground_state": {"method": "r²SCAN", "program": "dft", "energy_above_hull_meV_per_atom": 0, "magnetic_order": "none"}, "notes_on_the_results": {"notes": ["The k-mesh may be coarse for the vibrations. It wasn't refined further, since a small error in their forces would change the static permittivity by under 4%.", "Of the 10.4 that the ions add to the mean permittivity, 1.47 comes from the vibration at 123 cm⁻¹ (kinetic energy 43% Ba and 38% Ag), 1.35 from that at 167 cm⁻¹ (48% Cu, 32% O and 20% Ba) and 1.00 from that at 140 cm⁻¹ (48% Cu, 31% O and 21% Ba). The lowest vibration that adds 0.1 or more is at 99 cm⁻¹ (71% Ag and 24% Ba), and adds 0.77. The polar vibrations' mean frequency, weighted by what each adds and taken over inverse squares, is 149 cm⁻¹.", "The lowest optical vibration's kinetic energy is 72% Ba and 14% Cu, and the highest one's 70% O and 30% Cu.", "The structure's symmetry forbids piezoelectricity."]}, "run_times": {"this_property": ["r²SCAN DFPT Γ-point phonons, permittivity and Born charges with their ground state (24 atoms, 40 k-points, further k-points of its own for the field's response): 2.7 min on 16 vCPUs (Intel Xeon)."]}}